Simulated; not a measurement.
{"material": "amorphous ZrO₂", "defect": "Ag in place of Zr", "method": "These results are calculated by density functional theory, in the hybrid HSE06 unless a key names another functional. The film is modelled by 6 periodic cells, with no surface, which were chosen from 12 for a low energy and a wide gap. First the learned potential PET-MAD-S 1.6 quenched them from the melt at about 70 K/ps, with springs to keep hot anions from pairing. r²SCAN then aged each by keeping whichever of over 100 local disturbances lowered it, and r²SCAN+rVV10 relaxed it to zero stress. Plain r²SCAN then relaxed its atoms once more. Each site is a random Zr atom of a cell. The film only relaxes about the defect, and isn't melted or annealed with it, so an impurity that was there during growth may be bonded otherwise. Our plane-wave PAW DFT code relaxed each charge at fixed volume and spin, first in r²SCAN (500 eV) from distorted starts and from the neighbouring charges' structures, and then in HSE06 (450 eV) from the best of those, at Γ. Spin–orbit coupling and zero-point motion are left out. Charged cells have Kumagai and Oba's correction, and vertical levels that of Gake et al., both in our own code, with the film's dielectric constants from perturbation theory in r²SCAN, at Γ in one to three of its cells.", "known_error": "In our tests, mostly on vacancies, H and main-group guests in oxides and nitrides, a site's thermodynamic level in HSE06 moved by 0.05 eV in VASP at the same structures (root mean square), by 0.2 in a cell four times as large, and by 0.2 with 60% more starts, which moved a mean of six sites by 0.1. Most hardly moved, and a few by 1 eV or more. Those starts moved HSE06's vertical levels by 0.4 eV, and formation energies in both HSE06 and r²SCAN by 0.2, apart from two sites in Si₃N₄. Where we compared them, HSE06's gaps of such cells lay from about 1.5 eV under measured ones (SiO₂ and AlN) to about 1 over (Nb₂O₅), so whether a level near an edge is in a real film's gap isn't settled.", "check_against_measurements": "In HSE06, eleven vertical levels in amorphous oxides were 0.9 eV from measured absorption, photoemission and detrapping energies (root mean square), which misses our bar of 0.6, though an absorption also has the attraction that these leave out. The error in a change was 1.2 eV, against 2.1 for predicting none. HSE06's thermodynamic levels in two silicate glasses failed against redox potentials in melts: under 80% of pairs were in order, and changes were worse than predicting none. A melt compensates each charge and these cells don't, and the errors follow the defect's charge, by about 1 eV for each unit.", "definitions": "A level is the Fermi level at which two relaxed charges are equal in energy, whatever barrier lies between them. A vertical level keeps the atoms of its first charge, and has no attraction between electron and hole. Each method's edges are its own highest filled and lowest empty levels of the same cell with nothing added. They can be tail states, and they and the film's own traps can lie on the miscoordinated atoms that a fast quench leaves. U is the level at which a charge gains an electron less that at which it loses one. It is given only at sites where every carrier is on or beside the defect, and the spin on the Ag changes in both steps with no bond between anions made or broken, so its mean needn't be the difference of the mean levels. A carrier counts as spread if under about half of it lies in a sphere of 15 atoms' volume. So small a cell can't hold a shallow, hydrogen-like state. A state with no unpaired electron is spin-restricted. Each method has its own state of each charge, which is the lowest that it found, except that one with a spread carrier has to be 0.7 eV lower to count, and one with a carrier trapped elsewhere 0.5 eV. Charges that weren't tried can be lower, as the film itself can trap further carriers. A bond is any contact within 0.45 Å of the covalent radii's sum that no third atom bridges at over 80°. Formation energies have the Fermi level at the method's own valence edge, and exchange atoms with fcc Ag and ω-Zr. They leave out what the glass itself gained, where undoing the defect shows a gain. If the Ag held all the change, its formal valence would be the charge plus 4. An atom's spin or share is that in its Voronoi cell.", "charges_tried": ["0", "−1", "−2", "−3"], "site": "4 of 6", "place_angstrom": [7.89, 3.7, 0.48], "bonds_of_the_Zr_that_was_there_in_r2scan": "O at 2.02, O at 2.03, O at 2.06, O at 2.13, O at 2.30, O at 2.31 Å", "the_host_cells_atoms_by_number_of_bonds_in_r2scan": {"O": {"2": 1, "3": 39, "4": 31, "5": 1}, "Zr": {"5": 1, "6": 10, "7": 18, "8": 6, "9": 1}}, "structure_before_relaxing_made_from_the_r2scan_host": {"lattice_angstrom": [[11.041, -0.107, 0.122], [-0.105, 10.782, 0.028], [0.122, 0.026, 10.953]], "positions_angstrom": {"O1": [5.51, 8.08, 8.32], "O2": [8.86, 9.59, 6.84], "O3": [7.61, 2.28, 3.08], "O4": [1.16, 2.98, 8.62], "O5": [11.15, 0.5, 3.02], "O6": [10.38, 8.75, 3.16], "O7": [1.52, 3.02, 2.98], "O8": [6.47, 6.99, 5.69], "O9": [3.62, 4.67, 4.07], "O10": [1.68, 5.75, 6.64], "O11": [10.13, 2.62, 3.97], "O12": [0.01, 10.02, 5.31], "O13": [8.97, 2.96, 6.81], "O14": [3.44, 6.19, 1.74], "O15": [5.95, 10.81, 1.0], "O16": [10.96, 1.45, 0.61], "O17": [1.36, 7.7, 2.43], "O18": [6.65, 10.37, 7.87], "O19": [3.98, 9.47, 10.57], "O20": [6.3, 4.5, 7.44], "O21": [0.98, 7.93, 10.6], "O22": [0.72, 5.46, 1.34], "O23": [4.55, 5.43, 10.55], "O24": [4.47, 9.23, 6.11], "O25": [5.47, 8.26, 1.84], "O26": [9.02, 11.32, 9.09], "O27": [6.74, 1.75, 6.03], "O28": [7.2, 5.17, 1.77], "O29": [3.93, 6.95, 5.13], "O30": [5.68, 6.32, 3.46], "O31": [2.52, 0.99, 10.52], "O32": [7.64, -1.32, 10.39], "O33": [5.76, 2.84, 0.75], "O34": [9.82, 8.29, 8.94], "O35": [1.56, 7.88, 5.03], "O36": [2.75, 9.08, 8.3], "O37": [1.91, 10.08, 1.52], "O38": [4.08, 3.5, 6.29], "O39": [7.22, 4.72, 9.86], "O40": [0.88, 5.55, 4.19], "O41": [8.94, 8.22, 0.98], "O42": [7.56, 8.13, 3.37], "O43": [6.88, 9.59, 5.28], "O44": [6.84, 4.45, 4.73], "O45": [9.06, 0.79, 5.12], "O46": [0.67, 7.89, 7.31], "O47": [8.34, 10.53, 2.71], "O48": [5.5, -0.41, 3.36], "O49": [9.83, 6.15, 10.54], "O50": [5.21, 0.97, 9.47], "O51": [3.99, 3.34, 8.91], "O52": [4.86, 1.91, 4.15], "O53": [9.47, 3.35, 9.7], "O54": [9.57, 6.08, 2.7], "O55": [1.84, 5.56, 9.3], "O56": [7.26, 2.23, 8.6], "O57": [9.19, 7.46, 5.36], "O58": [6.47, 7.07, 10.67], "O59": [8.13, 1.59, 0.54], "O60": [2.18, 0.72, 4.27], "O61": [10.13, 5.5, 7.65], "O62": [3.83, 1.21, 1.72], "O63": [4.37, 0.84, 7.04], "O64": [9.39, 4.86, 4.84], "O65": [3.43, 8.74, 3.34], "O66": [2.5, 3.34, 0.59], "O67": [1.54, 2.87, 5.88], "O68": [10.7, 0.94, 7.19], "O69": [9.55, 3.51, 1.63], "O70": [7.68, 6.7, 8.24], "O71": [0.52, 10.59, 9.18], "O72": [4.08, 5.98, 7.49], "Zr73": [10.72, 9.62, 7.65], "Zr74": [2.8, 7.58, 6.77], "Zr75": [7.3, 9.25, 1.59], "Zr76": [3.0, 2.78, 4.47], "Zr77": [8.45, 4.33, 8.25], "Zr78": [0.15, 6.69, 9.0], "Zr79": [5.44, 2.51, 7.7], "Zr80": [7.26, 0.61, 10.04], "Zr81": [8.38, 7.53, 10.12], "Zr82": [1.66, 1.44, 1.62], "Zr83": [10.78, 4.38, 3.03], "Zr84": [10.85, 1.71, 9.5], "Zr85": [5.32, 11.05, 5.41], "Zr86": [4.04, 9.83, 1.67], "Zr87": [5.87, 1.57, 2.38], "Zr88": [5.1, 5.24, 5.52], "Zr89": [5.41, 8.26, 4.19], "Zr90": [10.85, 6.29, 5.84], "Zr91": [1.23, 9.45, 3.61], "Zr92": [1.96, 9.71, 10.28], "Zr93": [7.88, 6.15, 3.91], "Zr94": [2.4, 4.1, 7.58], "Zr95": [9.0, 9.47, 4.52], "Zr96": [2.4, 5.25, 0.23], "Zr97": [5.48, 6.19, 1.32], "Zr98": [2.59, 6.54, 3.58], "Zr99": [8.26, 3.01, 4.91], "Zr100": [0.26, 1.38, 5.06], "Zr101": [9.49, 1.45, 2.2], "Zr102": [7.15, 8.35, 7.05], "Zr103": [4.1, 2.28, 10.67], "Zr104": [10.69, 7.28, 1.55], "Zr105": [8.44, 0.9, 7.16], "Zr106": [4.62, 9.93, 8.41], "Zr107": [5.67, 6.0, 8.92], "Ag108": [7.89, 3.7, 0.48]}}, "gap_in_hse06_ev": 4.98, "gap_in_r2scan_ev": 3.82, "levels": [{"charges": "0/−1", "above_valence_edge_in_hse06_ev": 0.73, "below_conduction_edge_in_hse06_ev": 4.24, "above_valence_edge_in_r2scan_ev": 0.15, "notes_on_hse06": ["Here the spin changes on the atoms beside the Ag, and hardly on the Ag itself."]}, {"charges": "−1/−2", "above_valence_edge_in_hse06_ev": 1.86, "below_conduction_edge_in_hse06_ev": 3.12, "above_valence_edge_in_r2scan_ev": 1.36}, {"charges": "−2/−3", "above_valence_edge_in_hse06_ev": 2.59, "below_conduction_edge_in_hse06_ev": 2.39, "above_valence_edge_in_r2scan_ev": 2.02}], "vertical_levels": [{"from_charge": "0", "to_charge": "−1", "above_valence_edge_in_hse06_ev": 2.24, "below_conduction_edge_in_hse06_ev": 2.73}, {"from_charge": "−1", "to_charge": "−2", "above_valence_edge_in_hse06_ev": 3.16, "below_conduction_edge_in_hse06_ev": 1.82}, {"from_charge": "−2", "to_charge": "−1", "above_valence_edge_in_hse06_ev": 0.8, "below_conduction_edge_in_hse06_ev": 4.18}, {"from_charge": "−2", "to_charge": "−3", "above_valence_edge_in_hse06_ev": 3.74, "below_conduction_edge_in_hse06_ev": 1.24}, {"from_charge": "−3", "to_charge": "−2", "above_valence_edge_in_hse06_ev": 1.14, "below_conduction_edge_in_hse06_ev": 3.84}], "u_by_charge_in_hse06_ev": {"−2": 0.74}, "states_in_hse06": [{"charge": "0", "unpaired_electrons": 1, "carriers": "on or beside the defect", "lowest_of_the_charges_tried_at_fermi_levels": "below 0.73 eV", "formation_energy_in_r2scan_ev": 11.97, "bonds_of_the_added_Ag": "O at 1.91, O at 1.97, O at 2.02, O at 2.10 Å", "atoms_with_most_spin": [{"atom": "O39", "spin": 0.56, "from_the_added_atom_angstrom": 2.0, "bonds": "Ag at 1.97, Zr at 2.22, Zr at 2.26 Å"}, {"atom": "O58", "spin": 0.4, "from_the_added_atom_angstrom": 3.2, "bonds": "Zr at 2.07, Zr at 2.08, Zr at 2.21 Å"}], "other_minima": [{"uncorrected_energy_over_this_in_hse06_ev": -0.29, "unpaired_electrons": 1, "carriers": "some trapped elsewhere in the film"}, {"uncorrected_energy_over_this_in_hse06_ev": 0.33, "unpaired_electrons": 1}, {"uncorrected_energy_over_this_in_hse06_ev": 0.84, "unpaired_electrons": 3, "carriers": "some trapped elsewhere in the film"}, {"uncorrected_energy_over_this_in_hse06_ev": 1.0, "unpaired_electrons": 3}, {"uncorrected_energy_over_this_in_hse06_ev": 1.03, "unpaired_electrons": 3, "carriers": "some trapped elsewhere in the film"}], "unpaired_electrons_tried_in_either_method": [1, 3], "starts": {"HSE06": 7, "r²SCAN": 17}, "largest_force_ev_per_angstrom": 0.04, "relaxed_positions_of_atoms_that_moved_over_0.15_angstrom": {"O3": [7.55, 2.16, 3.24], "O14": [3.46, 6.05, 1.79], "O23": [4.48, 5.65, 10.49], "O24": [4.65, 9.24, 6.11], "O25": [5.5, 8.19, 1.69], "O31": [2.34, 0.99, 10.55], "O33": [5.44, 2.86, 0.8], "O39": [7.14, 4.81, 10.0], "O58": [6.69, 6.82, 10.67], "O59": [8.02, 1.41, 0.71], "O69": [9.46, 3.52, 1.79], "Zr81": [8.46, 7.72, 10.06], "Ag108": [8.27, 4.22, 0.46]}}, {"charge": "−1", "unpaired_electrons": 0, "carriers": "on or beside the defect", "lowest_of_the_charges_tried_at_fermi_levels": "above 0.73 eV and below 1.86 eV", "formation_energy_in_r2scan_ev": 12.11, "correction_included_in_hse06_ev": 0.09, "bonds_of_the_added_Ag": "O at 1.94, O at 1.98, O at 2.03, O at 2.12 Å", "unpaired_electrons_tried_in_either_method": [0, 2], "starts": {"HSE06": 1, "r²SCAN": 11}, "largest_force_ev_per_angstrom": 0.013, "relaxed_positions_of_atoms_that_moved_over_0.15_angstrom": {"O3": [7.55, 2.15, 3.23], "O24": [4.66, 9.25, 6.12], "O31": [2.34, 0.99, 10.54], "O33": [5.45, 2.85, 0.79], "O59": [8.02, 1.44, 0.7], "O69": [9.44, 3.53, 1.79], "O70": [7.64, 6.89, 8.24], "Zr81": [8.4, 7.68, 10.07], "Zr102": [7.01, 8.45, 7.02], "Ag108": [8.27, 4.2, 0.4]}}, {"charge": "−2", "unpaired_electrons": 1, "carriers": "on or beside the defect", "lowest_of_the_charges_tried_at_fermi_levels": "above 1.86 eV and below 2.59 eV", "formation_energy_in_r2scan_ev": 13.48, "correction_included_in_hse06_ev": 0.32, "bonds_of_the_added_Ag": "O at 2.02, O at 2.08, O at 2.18, O at 2.41 Å", "atoms_with_most_spin": [{"atom": "Ag108", "spin": 0.52}, {"atom": "O28", "spin": 0.12, "from_the_added_atom_angstrom": 2.2, "bonds": "Zr at 2.02, Zr at 2.12, Ag at 2.18 Å"}, {"atom": "O39", "spin": 0.12, "from_the_added_atom_angstrom": 2.1, "bonds": "Zr at 2.01, Ag at 2.08, Zr at 2.12 Å"}, {"atom": "O69", "spin": 0.11, "from_the_added_atom_angstrom": 2.0, "bonds": "Zr at 1.99, Ag at 2.02, Zr at 2.05 Å"}], "unpaired_electrons_tried_in_either_method": [1], "starts": {"HSE06": 1, "r²SCAN": 13}, "largest_force_ev_per_angstrom": 0.024, "relaxed_positions_of_atoms_that_moved_over_0.15_angstrom": {"O3": [7.58, 2.15, 3.19], "O4": [1.27, 2.89, 8.59], "O24": [4.65, 9.25, 6.12], "O28": [7.19, 5.34, 1.93], "O33": [5.45, 2.89, 0.85], "O53": [9.67, 3.29, 9.56], "O59": [8.09, 1.43, 0.64], "O69": [9.55, 3.47, 1.79], "O70": [7.64, 6.9, 8.24], "Zr102": [7.01, 8.44, 7.03], "Ag108": [8.25, 4.18, 0.41]}}, {"charge": "−3", "unpaired_electrons": 0, "carriers": "on or beside the defect", "lowest_of_the_charges_tried_at_fermi_levels": "above 2.59 eV", "formation_energy_in_r2scan_ev": 15.5, "correction_included_in_hse06_ev": 0.78, "bonds_of_the_added_Ag": "O at 2.25, O at 2.25, O at 2.30, O at 2.48 Å", "other_minima": [{"uncorrected_energy_over_this_in_hse06_ev": 0.05, "unpaired_electrons": 0}], "unpaired_electrons_tried_in_either_method": [0, 2], "starts": {"HSE06": 2, "r²SCAN": 11}, "largest_force_ev_per_angstrom": 0.016, "relaxed_positions_of_atoms_that_moved_over_0.15_angstrom": {"O1": [5.32, 8.18, 8.35], "O4": [1.39, 2.82, 8.55], "O16": [10.94, 1.3, 0.59], "O24": [4.69, 9.33, 6.13], "O28": [7.2, 5.5, 2.0], "O30": [5.5, 6.38, 3.53], "O33": [5.46, 2.89, 0.84], "O39": [7.53, 5.21, 9.69], "O43": [6.93, 9.73, 5.19], "O49": [9.98, 6.14, 10.57], "O53": [9.85, 3.19, 9.49], "O57": [9.35, 7.51, 5.26], "O58": [6.44, 7.2, 10.74], "O59": [8.03, 1.42, 0.65], "O69": [9.75, 3.39, 1.71], "O70": [7.56, 7.13, 8.19], "O71": [0.52, 10.43, 9.14], "Zr77": [8.61, 4.12, 8.39], "Zr81": [8.38, 7.35, 10.09], "Zr84": [11.05, 1.58, 9.46], "Zr102": [6.91, 8.57, 7.01], "Ag108": [7.91, 3.9, 0.51]}}]}